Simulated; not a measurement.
{"formula": "Sc5CSe2", "space_group": "Pbam", "property": "magnetic ground state among collinear orders", "method": {"name": "r²SCAN", "program": "dft", "known_error": "On metals with no moment on V to Ni or in an f shell in our tests, it told rightly whether a magnet has a net moment or is an antiferromagnet in 4 of 7, gave moments to 7 of 18 that have no magnetic order, and made weak magnets' moments several times too large. Its competing phases and elements may have used any of our builds. Put on one zero, their energies agreed within 0.13 meV per atom in nine of ten, but about one magnetic run in fifty ended in another state."}, "notes": ["The moments are spins alone, and a site's is that within a sphere whose radius is about 0.4 of its atom's shortest bond.", "A label such as Sc1 counts that element's sites, in the structure's order."], "caution": "Some of these results are doubtful; see the notes after them.", "values": {"magnetic_order": "antiferromagnetic", "kind_of_order_is_decided_in_this_method": true, "net_moment_μB_per_formula_unit": 0.0, "site_moments_μB": {"Sc1": [0.33, -0.33], "Sc2": [0.1, -0.1]}, "list_of_orders": [{"order": "the ground state's order (spins opposed in all of the Sc1–Sc1 pairs at 3.48 Å and all at 6.61 Å)", "energy_meV_per_magnetic_atom": -13.8}, {"order": "spins opposed in none of the Sc1–Sc1 pairs at 3.48 Å and all at 6.61 Å", "energy_meV_per_magnetic_atom": -7.5}, {"order": "spins opposed in all of the Sc1–Sc1 pairs at 3.48 Å and half at 6.61 Å", "energy_meV_per_magnetic_atom": -3.3}, {"order": "spins opposed in half of the Sc1–Sc1 pairs at 3.48 Å and all at 6.61 Å", "energy_meV_per_magnetic_atom": -1.8}, {"order": "parallel spins (0.1 μB on Sc)", "energy_meV_per_magnetic_atom": 0}]}, "structure": {"cell": {"a": 8.314, "b": 10.267, "c": 3.483}, "sites": [["Sc", "2a", 0, 0, 0], ["Sc", "4g", 0.0952, 0.2932, 0], ["Sc", "4h", 0.1695, 0.5505, 0.5], ["C", "2c", 0, 0.5, 0], ["Se", "4h", 0.1428, 0.8192, 0.5]], "relaxed_in": "r²SCAN", "starting_structure": "a calculated one from the Alexandria database"}, "ground_state": {"method": "r²SCAN", "program": "dft", "energy_above_hull_meV_per_atom": 65}, "notes_on_the_results": {"notes": ["By their coarse meshes of k-points, the list's energies can be several meV off.", "Spins are opposed in all of the Sc1–Sc1 pairs at 3.48 Å. Only some starts reach its moments, and DFT often gives such a metal moments that the real one lacks, so this one's may not be real.", "This is the lowest state found from nine collinear starts. The list's distances and energies, per magnetic atom, are from rougher runs with fewer k-points, on the structure relaxed from parallel spins. With the two compared states relaxed and with the full k-points, this state lies 17.3 meV per magnetic atom below parallel spins. The list leaves out further states, from −1.3 up. The atoms that count as magnetic here are 1/5 of the Sc."]}}